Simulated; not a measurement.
{"formula": "MgMnF5", "space_group": "P-1", "property": "effective masses", "method": {"name": "r²SCAN+U without spin–orbit coupling or phonons, as the bare bands' conductivity masses, averaged over each edge's carriers at 300 K", "program": "The DFT code and BoltzTraP2 26.3.1"}, "notes": ["A carrier's mass is the harmonic mean over directions.", "The distance to the next band is the least at one k-point, among the states within 0.1 eV of the edge.", "A density-of-states mass is that of one band with both spins which would hold as many carriers.", "The moments are held in their order, which a real crystal may have lost at 300 K. Another order, even of nearly the same energy, can halve or double a heavy mass.", "Values are capped at 50 mₑ. A heavier mass is only rough, and the interpolation's noise can make it far too light.", "These masses can depend strongly on the U, and with the same U two codes differed by a quarter in one of our tests. Real carriers in such a crystal may hop as small polarons, which are left out.", "Coordinates of k are in the reciprocal axes of the conventional cell.", "The remaining notes are on the crystal's structure and ground state.", "In our tests on five chlorides and bromides, the gap in r²SCAN with a U was up to 1.5 eV too narrow. We have tested no fluoride, whose gap may be several eV too narrow.", "r²SCAN+U can choose the wrong magnetic order, or give one to a crystal that really has none."], "caution": "Some of these results are doubtful; see the notes after them.", "structure": {"cell": {"a": 5.082, "b": 5.361, "c": 7.261, "alpha": 106.23, "beta": 97.05, "gamma": 109.43}, "sites": [["Mg", "2i", 0.4671, 0.2563, 0.7787], ["Mn", "1a", 0, 0, 0], ["Mn", "1g", 0, 0.5, 0.5], ["F", "2i", 0.1342, 0.8994, 0.7337], ["F", "2i", 0.1958, 0.3894, 0.6682], ["F", "2i", 0.2588, 0.8797, 0.11], ["F", "2i", 0.3012, 0.3429, 0.0405], ["F", "2i", 0.3343, 0.6798, 0.4276]], "relaxed_in": "r²SCAN+U (U = 1.7 eV on Mn)", "starting_structure": "a calculated one from the Materials Project"}, "values": {"electron_mass_mₑ": 3.4, "electron_masses_by_direction_mₑ": {"at 10° from [110]": 1.5, "at 13° from [1−10]": 4.7, "normal to the ab plane": "over 50"}, "electron_density_of_states_mass_mₑ": 3.1, "effective_density_of_conduction_states_at_300_K_per_cm3": 1.4e+20, "conduction_bottom_at": "zone-boundary point k = (0.5, −0.5, 0.5)", "distance_to_the_next_conduction_band_of_its_spin_eV": 2.61, "distance_to_the_conduction_bottom_of_the_other_spin_eV": 0.59, "hole_mass_mₑ": 8.9, "hole_masses_by_direction_mₑ": {"at 16° from [011]": 4.4, "at 9° from [01−1]": 13, "at 9° from the normal to the bc plane": 28}, "hole_density_of_states_mass_mₑ": 5.7, "effective_density_of_valence_states_at_300_K_per_cm3": 3.4e+20, "valence_top_at": "zone-boundary point k = (0.5, 0, −0.5)", "distance_to_the_next_valence_band_of_its_spin_eV": 1.11, "distance_to_the_valence_top_of_the_other_spin_eV": 0.09}, "ground_state": {"method": "r²SCAN+U", "program": "dft", "energy_above_hull_meV_per_atom": 34, "magnetic_order": "ferrimagnetic"}, "notes_on_the_results": {"notes": ["Electrons, whose edge lies at the zone-boundary point k = (0.5, −0.5, 0.5): 1.51 mₑ at 10° from [110], 4.67 at 13° from [1−10] and 110 normal to the ab plane, with a harmonic mean of 3.39. Their density-of-states mass, that of one band with both spins which would hold as many carriers as all their valleys do, is 3.09 mₑ. At the edge's own wavevector, the next band of its spin lies 2.73 eV higher. Among the states within 0.1 eV of the edge, that vertical distance falls to about 2.61 eV. The other spin's edge lies about 0.59 eV higher.", "The gap of these bands, 1.85 eV, is well under HSE06's, 3.69, but HSE06 can overstate the gaps of such compounds, so either may be the nearer.", "The remaining notes are on the crystal's structure and ground state.", "Learned potentials relaxed some other structures of this formula and put them higher, and DFT didn't calculate them, so one may still be lower.", "Its opposed Mn moments are equal, as in an antiferromagnet, and it counts as ferrimagnetic only because no symmetry relates their sites."], "on_the_method": {"known_error": "We have no test on magnets or on bands as narrow as its electrons' and holes', whose masses depend strongly on the functional and the U, and whose real carriers often hop as small polarons."}}, "run_times": {"this_property": ["r²SCAN+U single point with band energies, 4 runs (14 atoms, 240 k-points, spin-polarised): from 21 s (bands at 301 k-points) to 32 s (bands at 320 k-points) on 16 vCPUs (AMD EPYC), summing to 1.8 min.", "BoltzTraP2, band interpolation and Boltzmann transport (14 atoms, 3 bands, 423 irreducible k-points): 3 s on 4 vCPUs (Intel Xeon).", "Together these used 28 vCPU-minutes."]}}